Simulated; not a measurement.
{"formula": "CaNpO2Br", "space_group": "P2_1/m", "property": "refractive index and optical absorption", "method": {"name": "r²SCAN by independent particles, moved to HSE06's gap, without excitons, local fields, phonons or spin–orbit coupling", "program": "dft", "known_error": "We have no test on magnets, and in our tests on 54 other crystals with direct gaps over 1.2 eV, it missed the refractive index measured below the gap by 3% on average."}, "notes": ["Spin–orbit coupling, which is left out, splits a partly filled f shell, and may change the gap and this spectrum markedly.", "The onsets share the error of HSE06's gap. We have no test on such magnets, and in our tests on four magnetic dioxides of actinides HSE06 missed the measured gap by 0.3 eV on average.", "The remaining notes are on the crystal's structure and ground state.", "A partly filled 5f shell has several states in r²SCAN, and a calculation can end in one that is up to 0.1 eV per atom above the lowest, with another gap and another ranking of the magnetic orders.", "The ground state's moments on neptunium are the spins alone, without the orbital moments that spin–orbit coupling brings. The real moments on neptunium, and their order, may be quite different, or they may vanish.", "r²SCAN puts the filled 5f levels of neptunium too high and the empty ones too low, so the real gap may be much wider than r²SCAN's, as it was by 1.5 to 2 eV in our tests of three dioxides.", "With spin–orbit coupling a gap in r²SCAN is usually too narrow, so it needn't be nearer the real one than the gap without.", "r²SCAN can choose the wrong magnetic order, or give one to a crystal that really has none."], "caution": "Some of these results are doubtful; see the notes after them.", "structure": {"cell": {"a": 6.731, "b": 4.162, "c": 7.9, "beta": 103.02}, "sites": [["Ca", "2e", 0.1456, 0.25, 0.4053], ["Np", "2e", 0.1704, 0.25, 0.9014], ["O", "2e", 0.9788, 0.25, 0.1108], ["O", "2e", 0.9936, 0.25, 0.6346], ["Br", "2e", 0.5321, 0.25, 0.2573]], "relaxed_in": "r²SCAN", "starting_structure": "a calculated one from the Open Quantum Materials Database"}, "values": {"refractive_index_at_long_wavelengths": 2.01, "electronic_permittivity": 4.05, "refractive_index_at_589_nm": 2.15, "refractive_index_at_589_nm_by_polarisation": {"at 43° from a": 2.09, "at 30° from c": 2.18, "along b": 2.2}, "birefringence_at_long_wavelengths": 0.069, "birefringence_at_589_nm": 0.113, "abbe_number": null, "onset_of_direct_absorption_at_1_per_μm_eV": 2.41, "onset_above_band_gap_eV": 0.74, "onset_of_direct_absorption_at_10_per_μm_eV": 2.51, "direct_absorption_at_589_nm_per_μm": 0.3, "efficiency_of_an_ideal_solar_cell_0.5_μm_thick_by_direct_absorption_percent": 14.9}, "ground_state": {"method": "r²SCAN", "program": "dft", "energy_above_hull_meV_per_atom": 26, "magnetic_order": "antiferromagnetic"}, "notes_on_the_results": {"notes": ["Every transition is moved up by 0.97 eV, which makes the least direct gap 1.68 eV, as in HSE06. That is also its band gap.", "The transition across r²SCAN's least direct gap is weak: its Kane energy 2|p|²/m is 0.04 eV, as a mean over polarisations. No transition at that point up to 3.0 eV higher has a mean Kane energy of 1 eV.", "Direct absorption that is under 1 per μm, but can still matter in a thick piece, begins at the least direct gap of 1.68 eV.", "Some polarisation reaches 1 per μm at 2.31 eV, and at 2.74 eV all of them do, a spread of 0.43 eV. The first polarisation lies at 25° from a and the last at 42° from a, 67° apart.", "Up to 9 eV, the mean ε₂, smoothed by 0.1 eV, has peaks of 2.0 at 3.0 eV and 1.2 at 4.5 eV.", "Light of 589 nm lies above the direct gap, so the index there is the real part of a complex one, which we haven't tested and which can change fast with the wavelength. The mean index doesn't rise from 656 nm to 486, where it is 2.11 and 2.10, so it has no Abbe number.", "Sunlight (AM1.5G) offers 23.2 mA/cm² above the band gap of 1.68 eV, of which a film 500 nm thick on a mirror, with no reflection at its front, absorbs 11.9. With only the radiative loss of a perfect absorber with that gap, a film's efficiency would be 14.9%. That is as uncertain as the absorption near the edge.", "The shift exceeds the gap that it corrects, so the strength of the absorption near the edge is uncertain. Where that absorption is strong, the index is uncertain too, even at long wavelengths. In a magnet one shift for all transitions is crude, and those within an ion's own shell, which colour many such crystals, are missing. With Np, spin–orbit coupling could lower the edge by anything from almost nothing to about 1.2 eV, and no value from this spectrum is corrected for that. If p, d or f levels of Np form a band edge, spin–orbit coupling mixes them, which can brighten a weak or forbidden transition, though not one that parity forbids, and can shrink the spread between polarisations. r²SCAN misplaces the f levels of Np, so the transitions from or to them are unreliable."]}, "run_times": {"this_property": ["HSE06 single point with band energies, 2 runs (20 atoms, 18 k-points, bands at 7 k-points, spin-polarised): 10 to 15 min each on 16 vCPUs (Intel Xeon).", "PBEsol+U single point, 2 runs (20 atoms, 8 k-points, spin-polarised): 22 s to 2.4 min each on 4 vCPUs (Intel Xeon).", "PBEsol+U search for the lowest filling of the orbitals (20 atoms, 8 k-points, spin-polarised, light settings): 36 s on 4 vCPUs (Intel Xeon).", "r²SCAN single point with independent-particle optics, 2 runs (20 atoms, 96 k-points, spin-polarised): 42 s (1 k-point for the optics, 97 empty bands) and 17 min (150 empty bands, k·p interpolation between the k-points) on 16 vCPUs.", "Together these used 12 vCPU-hours."]}}